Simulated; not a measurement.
{"formula": "BaSrBiMgO6", "space_group": "F-43m", "property": "relaxed structure and formation energy", "method": {"name": "r²SCAN", "program": "dft", "known_error": "On oxides and halides in our tests, it missed measured formation enthalpies by 0.07 eV per atom and volumes by 1% on average. Its competing phases and elements may have used any of our builds. Put on one zero, their energies agreed within 0.13 meV per atom in nine of ten, but about one magnetic run in fifty ended in another state."}, "notes": ["A learned potential took the relaxation's first steps, and DFT finished it. No distortion of lower symmetry was looked for, except any that an order of spins or orbitals brings, so the crystal may be unstable against one.", "The values with spin–orbit coupling rest on a further run, with no atom moved and the spins started along c. All the others leave it out. In our tests on four compounds of Pb, formation energies lay 0.12 eV per atom below measured enthalpies on average without the coupling, and 0.03 below with it.", "The hull is built from a list of measured and predicted phases of these elements, in the same method. Most of those were relaxed by a learned potential and then loosely by DFT, which in a few left the potential's cell as it was.", "Without spin–orbit coupling, which lowers free atoms of Tl, Pb, Bi and Po, the cohesive energy is too high.", "The states at the Fermi level are averaged over about 0.1 eV.", "Our list of phases has no other structure of this formula, so none was compared.", "r²SCAN can give a metal moments that are too large, or that the real one lacks, and can choose the wrong order."], "caution": "Some of these results are doubtful; see the notes after them.", "structure": {"cell": {"a": 8.257}, "sites": [["Ba", "4a", 0, 0, 0], ["Sr", "4b", 0.5, 0.5, 0.5], ["Bi", "4c", 0.25, 0.25, 0.25], ["Mg", "4d", 0.75, 0.75, 0.75], ["O", "24g", 0.5012, 0.25, 0.25]], "relaxed_in": "r²SCAN", "before_relaxation": {"source": "a calculated one from the Alexandria database", "space_group": "F-43m", "cell": {"a": 8.378}, "sites": [["Ba", "4a", 0, 0, 0], ["Sr", "4b", 0.5, 0.5, 0.5], ["Bi", "4c", 0.25, 0.25, 0.25], ["Mg", "4d", 0.75, 0.75, 0.75], ["O", "24g", 0.5023, 0.25, 0.25]]}}, "values": {"formation_energy_eV_per_atom": -2.155, "energy_above_hull_meV_per_atom": 94, "cohesive_energy_eV_per_atom": 4.64, "band_gap_eV": 0.0, "states_at_fermi_level_per_eV_per_atom": 0.5, "unenhanced_sommerfeld_coefficient_mJ_per_K2_per_mol_of_atoms": 1.17, "density_g_per_cm3": 6.54, "volume_Å3_per_atom": 14.08, "magnetic_order": "ferromagnetic", "kind_of_order_is_decided_in_this_method": true, "net_moment_μB_per_formula_unit": 1.0, "formation_energy_with_spin_orbit_eV_per_atom": -2.108, "band_gap_with_spin_orbit_eV": 0.0, "states_at_fermi_level_with_spin_orbit_per_eV_per_atom": 0.5, "dimensions_of_bonding": 3, "is_polar": false, "nearest_neighbours_Å": {"Mg–O": 2.05, "Bi–O": 2.07, "Ba–O": 2.92, "Sr–O": 2.92}, "neighbours": {"Ba": "12 O at 2.92 Å [BaO₁₂ cuboctahedron]", "Sr": "12 O at 2.92 Å [SrO₁₂ cuboctahedron]", "Bi": "6 O at 2.07 Å [BiO₆ octahedron]", "Mg": "6 O at 2.05 Å [MgO₆ octahedron]", "O": "1 Mg at 2.05 Å, 1 Bi at 2.07 Å, 2 Sr at 2.92 Å and 2 Ba at 2.92 Å"}, "shortest_distances_of_other_pairs_Å": {"Ba–Bi": 3.58, "Ba–Mg": 3.58, "Sr–Bi": 3.58, "Sr–Mg": 3.58}, "lowest_mixture_of_other_formulas": [{"formula": "Sr4Bi2O9", "space_group": "P2_1/c", "share_of_atoms": 0.25, "formation_energy_eV_per_atom": -2.206, "structure_is_by_analogy": true}, {"formula": "Ba3Bi2MgO9", "space_group": "P-3m1", "share_of_atoms": 0.25, "formation_energy_eV_per_atom": -2.181, "structure_is_from": "Alexandria"}, {"formula": "Sr2Bi2O7", "space_group": "Imma", "share_of_atoms": 0.183, "formation_energy_eV_per_atom": -1.875, "structure_is_by_analogy": true}, {"formula": "MgO", "space_group": "Fm-3m", "share_of_atoms": 0.167, "formation_energy_eV_per_atom": -2.973, "structure_is_from": "the Materials Project"}, {"formula": "BaO2", "space_group": "I4/mmm", "share_of_atoms": 0.15, "formation_energy_eV_per_atom": -2.087, "structure_is_from": "the Materials Project"}], "energy_above_that_mixture_meV_per_atom": 94}, "notes_on_the_results": {"notes": ["Through its 12 O, Ba shares faces with 6 Sr, 4 Bi and 4 Mg, and corners with 12 Ba. Through its 12 O, Sr shares faces with 6 Ba, 4 Bi and 4 Mg, and corners with 12 Sr. Through its 6 O, Bi shares faces with 4 Ba and 4 Sr, and corners with 6 Mg. Through its 6 O, Mg shares faces with 4 Ba and 4 Sr, and corners with 6 Bi.", "The formation energy is relative to bcc Ba, fcc Sr (ferromagnetic in r²SCAN, unlike the real metal; the moments lower that metal by about 8 meV per Sr atom), rhombohedral Bi, hcp Mg and O₂ molecules.", "The crystal's carriers and moments are those of holes in its anions' p bands. A functional without exact exchange spreads such holes too far, and so can a hybrid on the same symmetric structure. A real crystal would probably trap them, on single anions or in bonds between two, and not be a magnetic metal."]}, "run_times": {"relaxation_and_ground_state": ["The learned potential PET-MAD, first guess at the structure, which DFT may not use (10 atoms): 10 s on 4 vCPUs (AMD EPYC).", "r²SCAN single point, 9 runs: from 6 s (10 atoms, 6×6×6 k-mesh, light settings) to 25 s (20 atoms, 108 k-points, spin-polarised, light settings) on 4 vCPUs (AMD EPYC), summing to 2.4 min.", "r²SCAN single point, 2 runs (20 atoms, 108 k-points, spin-polarised, light settings): 10 to 14 s each on 16 vCPUs (AMD EPYC).", "r²SCAN relaxation (10 atoms, 7×7×7 k-mesh, spin-polarised, 4 steps): 9 s on 16 vCPUs (AMD EPYC).", "r²SCAN single point with band energies (10 atoms, 9×9×9 k-mesh, bands at 68 k-points, spin-polarised): 15 s on 16 vCPUs (AMD EPYC).", "r²SCAN single point with band energies (10 atoms, 9×9×9 k-mesh, bands at 2 k-points, spin-polarised): 17 s on 4 vCPUs (AMD EPYC).", "r²SCAN single point with density of states (10 atoms, 5×5×5 k-mesh, 10×10×10 k-mesh for the density of states, spin-polarised): 21 s on 4 vCPUs (AMD EPYC).", "r²SCAN+SOC single point with density of states (10 atoms, 5×5×5 k-mesh, 10×10×10 k-mesh for the density of states): 28 s on 16 vCPUs (AMD EPYC).", "Together these used 33 vCPU-minutes."]}}